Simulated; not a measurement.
{"formula": "InHf2Te4", "space_group": "P2/m", "property": "orbital make-up of the electronic states", "method": {"name": "r²SCAN+rVV10, with Löwdin's projections of the states", "program": "our DFT code", "known_error": "In our tests on 61 crystals, our DFT code and VASP agreed within 0.05 eV on a centre and 1 point on a share nine times in ten, but another choice of orbitals often changes a share by 10 to 60% of itself, and typically moves a centre by 0.1 eV, or by 0.3 for an early metal's d and 0.7 for a metal's p."}, "notes": ["Our DFT code projects the states on free atoms' orbitals, made orthogonal by Löwdin's method, and our own script averages over energy, so counts and shares are approximate.", "A shell's centre is the mean energy of the middle 80% of its filled states, over all its element's atoms, and its marks are the means around their 10% and 90% points. Its count includes its share of the bonds, so a formally empty shell has one too.", "Energies are from the Fermi level, and states are counted down to −17 eV. A shell may have gaps between its marks, so its centre is a mean and needn't be a level. Weight in a distant band can pull a mark far out, and the centre too.", "Densities of states are of both spins, and are converged to about 5%, except beside narrow peaks and in dips. Those at the Fermi level are averaged over about 0.1 eV, so beside a steep edge they take in its tail.", "The rest of the states lies in shells that aren't named, such as most elements' outer s, or in no orbital, as between the atoms. Most metals' empty p shells aren't projected on, so their neighbours' counts and shares take in part of that weight.", "These states are calculated without spin–orbit coupling, which would split Hf 5d, In 5p and Te 5p."], "structure": {"cell": {"a": 6.898, "b": 3.988, "c": 8.4, "beta": 105.51}, "sites": [["In", "1a", 0, 0, 0], ["Hf", "1f", 0, 0.5, 0.5], ["Hf", "1g", 0.5, 0, 0.5], ["Te", "2m", 0.2398, 0, 0.7167], ["Te", "2n", 0.2649, 0.5, 0.2831]], "relaxed_in": "r²SCAN+rVV10", "starting_structure": "a calculated one from the Alexandria database"}, "values": {"filled_shells": {"In 5s": {"electrons_per_atom": 1.8, "centre_eV": -4.47, "lower_mark_eV": -7.4, "upper_mark_eV": -1.5}, "In 5p": {"electrons_per_atom": 1.2, "centre_eV": null, "lower_mark_eV": null, "upper_mark_eV": -2.7}, "Hf 5d": {"electrons_per_atom": 3.0, "centre_eV": null, "lower_mark_eV": null, "upper_mark_eV": -0.6}, "Te 5s": {"electrons_per_atom": 1.7, "centre_eV": -12.0, "lower_mark_eV": -12.7, "upper_mark_eV": -9.4}, "Te 5p": {"electrons_per_atom": 4.4, "centre_eV": -3.61, "lower_mark_eV": -5.6, "upper_mark_eV": -1.9}}, "states_at_the_fermi_level_per_eV_per_atom": 0.37, "mean_states_per_eV_per_atom_in_ranges_from_the_fermi_level": {"−1.5 to 0 eV": 0.2, "−0.3 to 0 eV": 0.34, "0 to 0.3 eV": 0.48, "0 to 1.5 eV": 0.67}, "shares_at_the_fermi_level_percent": {"Hf 5d": 74, "Te 5p": 15, "In 5p": 3, "In 5s": 2, "Te 5s": 1, "the rest": 6}, "states_at_the_fermi_level_per_eV_per_atom_of_its_element": {"In 5s": 0.046, "In 5p": 0.083, "Hf 5d": 0.95, "Te 5s": 0.007, "Te 5p": 0.096}}, "ground_state": {"method": "r²SCAN+rVV10", "program": "our DFT code", "energy_above_hull_meV_per_atom": 76, "magnetic_order": "none"}, "notes_on_the_results": {"notes": ["Part of In 5p lies far down, among the s bands, which pull its lower mark down to −12.3 eV, and can pull its centre too, which comes out at −5.98 eV, so neither is given as a value.", "Part of Hf 5d lies far down, among the s bands, which pull its lower mark down to −9.0 eV, and can pull its centre too, which comes out at −3.38 eV, so neither is given as a value.", "Within 1.5 eV of the Fermi level the density of states, per eV and atom and averaged over about 0.1 eV, is highest (0.91) at +1.00 eV. Within 1.5 eV of the Fermi level it is lowest (0.047) at −0.65 eV."]}, "run_times": {"this_property": ["Our DFT code, r²SCAN+rVV10 single point with density of states (7 atoms, 270 k-points, 1,360-point k-mesh for the density of states): 40 s on 16 vCPUs (AMD EPYC)."]}}